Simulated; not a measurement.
{"formula": "Be4B", "space_group": "P4/nmm", "property": "relaxed structure and ground state", "method": {"name": "optB88-vdW", "program": "VASP 6.6.1", "in_general": "The crystal is relaxed with density functional theory in VASP, a plane-wave PAW code, using optB88-vdW, a nonlocal van der Waals functional, with spin. DFT starts from a learned potential's guess (PET-MAD or PET-OMat) where that lies near the starting structure, and from the starting structure too where the guess goes far. A few collinear magnetic orders are tried wherever a moment survives, and the relaxation keeps the starting symmetry unless such an order lowers it. All this is at 0 K, for perfectly ordered crystals, without zero-point energy, spin–orbit coupling or a Hubbard U. VASP gives the energies, forces and stresses, and our own optimiser moves the atoms and the cell, with the stress corrected for the finite cutoff."}, "structure": {"origin_choice": 2, "cell": {"a": 3.342, "c": 6.995}, "sites": [["Be", "2a", 0.75, 0.25, 0], ["Be", "2c", 0.25, 0.25, 0.4808], ["Be", "4f", 0.75, 0.25, 0.3047], ["B", "2c", 0.25, 0.25, 0.1692]], "relaxed_in": "optB88-vdW", "starting_structure": "a measured one from the Crystallography Open Database", "before_relaxation": {"space_group": "P4/nmm", "origin_choice": 2, "cell": {"a": 3.369, "c": 7.05}, "sites": [["Be", "2a", 0.75, 0.25, 0], ["Be", "2c", 0.25, 0.25, 0.481], ["Be", "4f", 0.75, 0.25, 0.304], ["B", "2c", 0.25, 0.25, 0.169]]}}, "values": {"volume_Å3_per_atom": 7.81, "density_g_per_cm3": 1.99, "formation_energy_eV_per_atom": -0.047, "band_gap_eV": 0.0, "magnetic_order": "none"}, "measured": ["Measured at an unlisted temperature: a = 3.369 Å and c = 7.050 Å (Becher and Schäfer, Zeitschrift für anorganische und allgemeine Chemie, 1962; COD 1511458). The relaxed volume is 2.4% smaller. In the measured cell, the relaxed fractional coordinates put every atom within 0.01 Å of its measured place."], "notes_on_the_results": {"notes": ["Relaxed Be₄B: space group P4/nmm, 10 atoms in the primitive cell, 7.81 Å³ per atom, 1.99 g/cm³", "Neighbours: Be1 has 4 B at 2.05 Å and 6 Be (2 at 2.13 and 4 at 2.36 Å) [BeB₄ tetrahedron]. Be2 has 12 Be (4 at 2.08, 4 at 2.25 and 4 at 2.38 Å) and 1 B at 2.18 Å. Be3 has 2 B at 1.92 Å and 9 Be at 2.08 to 2.36 Å. B has 9 Be (4 at 1.92, 4 at 2.05 and 1 at 2.18 Å).", "Formation energy: −0.047 eV per atom, from hcp Be (space group P6_3/mmc) and α-rhombohedral B (space group R-3m).", "Magnetism: no moments survive from a start with parallel spins.", "Band gap (optB88-vdW): none, so it is a metal. The density of states at the Fermi level, averaged over about 0.1 eV, is 0.09 per eV per atom."]}, "run_times": {"this_calculation": ["VASP, optB88-vdW single point, 2 runs (10 atoms): 14 s (64 k-points, spin-polarised, light settings) and 23 s (576 k-points) on 16 vCPUs (AMD EPYC).", "The learned potential PET-OMat, finite-difference Hessian to precondition DFT's relaxation, 2 runs (10 atoms): 10 to 11 s each on 4 vCPUs (AMD EPYC).", "VASP, optB88-vdW relaxation, 2 runs (10 atoms, 3 steps): 49 s (294 k-points) and 74 s (576 k-points) on 16 vCPUs (AMD EPYC).", "VASP, optB88-vdW single point with band energies (10 atoms, 576 k-points, bands at 148 k-points): 46 s on 16 vCPUs (AMD EPYC).", "Together these used 56 vCPU-minutes."]}}